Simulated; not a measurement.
{"formula": "NbCo2Ir", "space_group": "Cmcm", "property": "relaxed structure and formation energy", "method": {"name": "r²SCAN", "program": "dft", "known_error": "On magnetic metals in our tests, it missed measured formation enthalpies by 0.08 eV per atom and volumes by 2% on average. Its competing phases and elements may have used any of our builds. Put on one zero, their energies agreed within 0.13 meV per atom in nine of ten, but about one magnetic run in fifty ended in another state."}, "notes": ["A learned potential took the relaxation's first steps, and DFT finished it. No distortion of lower symmetry was looked for, except any that an order of spins or orbitals brings, so the crystal may be unstable against one.", "The values with spin–orbit coupling rest on a further run, with no atom moved and the spins started along c. All the others leave it out.", "The hull is built from a list of measured and predicted phases of these elements, in the same method. Most of those were relaxed by a learned potential and then loosely by DFT, which in a few left the potential's cell as it was.", "In our tests the cohesive energies of 22 transition metals missed by 0.4 eV per atom on average, and a compound carries its elements' errors in proportion.", "The states at the Fermi level are averaged over about 0.1 eV.", "The formation energy is relative to bcc Nb, ferromagnetic fcc Co (lower in r²SCAN than its usual form) and fcc Ir.", "Our list of phases has no other structure of this formula, so none was compared.", "r²SCAN puts the magnetic metals Cr, Fe and Co too low in energy beside many of their compounds, so one that has been made can seem unstable, most of all where that element is among its competing phases. In our tests, the formation energies of CoSb, Co₂P, Zr₂Co, HfCo₂, FeGe, FeSi and Cr₃Si lay about 0.1 to 0.2 eV per atom above measured ones, but those of Pt's alloys with Cr or Fe (CrPt₃, FePt, FePt₃ and Fe₃Pt) lay about as far below.", "r²SCAN can give a metal moments that are too large, or that the real one lacks, and can choose the wrong order."], "values": {"formation_energy_eV_per_atom": -0.282, "energy_above_hull_meV_per_atom": 13, "cohesive_energy_eV_per_atom": 6.03, "band_gap_eV": 0.0, "states_at_fermi_level_per_eV_per_atom": 0.51, "unenhanced_sommerfeld_coefficient_mJ_per_K2_per_mol_of_atoms": 1.19, "density_g_per_cm3": 12.67, "volume_Å3_per_atom": 13.2, "magnetic_order": "antiferromagnetic", "kind_of_order_is_decided_in_this_method": true, "net_moment_μB_per_formula_unit": 0.0, "formation_energy_with_spin_orbit_eV_per_atom": -0.284, "band_gap_with_spin_orbit_eV": 0.0, "states_at_fermi_level_with_spin_orbit_per_eV_per_atom": 0.51, "dimensions_of_bonding": 3, "is_polar": false, "nearest_neighbours_Å": {"Co–Ir": 2.54, "Nb–Co": 2.63}, "neighbours": {"Nb": "8 Co (2 at 2.63, 2 at 2.66 and 4 at 2.67 Å) and 4 Ir (2 at 2.69 and 2 at 2.70 Å) [anticuboctahedron]", "Co": "4 Ir (1 at 2.54, 2 at 2.61 and 1 at 2.75 Å), 4 Co (1 at 2.60, 2 at 2.61 and 1 at 2.80 Å) and 4 Nb (1 at 2.63, 1 at 2.66 and 2 at 2.67 Å) [anticuboctahedron]", "Ir": "8 Co (2 at 2.54, 4 at 2.61 and 2 at 2.75 Å) and 4 Nb (2 at 2.69 and 2 at 2.70 Å) [anticuboctahedron]"}, "shortest_distances_of_other_pairs_Å": {"Ir–Ir": 3.6, "Nb–Nb": 3.67}, "lowest_mixture_of_other_formulas": [{"formula": "NbIr", "space_group": "Cmcm", "share_of_atoms": 0.5, "formation_energy_eV_per_atom": -0.59}, {"formula": "Co", "share_of_atoms": 0.5}], "energy_above_that_mixture_meV_per_atom": 13}, "structure": {"cell": {"a": 5.397, "b": 9.097, "c": 4.303}, "sites": [["Nb", "4c", 0, 0.1633, 0.25], ["Co", "8g", 0.241, 0.4184, 0.25], ["Ir", "4c", 0, 0.6585, 0.25]], "relaxed_in": "r²SCAN", "before_relaxation": {"source": "a calculated one from the Open Quantum Materials Database", "space_group": "Cmcm", "cell": {"a": 5.369, "b": 9.156, "c": 4.262}, "sites": [["Nb", "4c", 0, 0.1616, 0.25], ["Co", "8g", 0.2422, 0.4203, 0.25], ["Ir", "4c", 0, 0.6594, 0.25]]}}, "run_times": {"relaxation_and_ground_state": ["The learned potential PET-OMat, first guess at the structure, which DFT may not use (8 atoms): 11 s on 4 vCPUs (AMD EPYC).", "r²SCAN single point, 8 runs (8 atoms): from 9 s (96 k-points, spin-polarised) to 35 s (420 k-points, spin-polarised, light settings) on 4 vCPUs (AMD EPYC), summing to 2.5 min.", "r²SCAN single point, 13 runs (spin-polarised): from 8 s (16 atoms, 210 k-points, light settings) to 31 s (16 atoms, 256 k-points, light settings) on 16 vCPUs (AMD EPYC), summing to 3.6 min.", "r²SCAN relaxation, 3 runs (spin-polarised, 6 steps): from 15 s (8 atoms, 360 k-points) to 30 s (16 atoms, 180 k-points) on 16 vCPUs (AMD EPYC), summing to 68 s.", "r²SCAN single point (8 atoms, 420 k-points, spin-polarised, light settings): 56 s on 4 vCPUs (AMD EPYC).", "r²SCAN single point with band energies (16 atoms, 432 k-points, bands at 180 k-points, spin-polarised): 48 s on 16 vCPUs (AMD EPYC).", "r²SCAN single point with density of states (16 atoms, 108 k-points, 864-point k-mesh for the density of states, spin-polarised): 24 s on 16 vCPUs (AMD EPYC).", "r²SCAN+SOC single point with density of states (16 atoms, 108 k-points, 864-point k-mesh for the density of states): 1.9 min on 16 vCPUs (AMD EPYC).", "Together these used 2.3 vCPU-hours."]}}